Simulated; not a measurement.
{"formula": "Ba2Au3SnGe4", "space_group": "P-4m2", "property": "orbital make-up of the electronic states", "method": {"name": "r²SCAN, with Löwdin's projections of the states", "program": "our DFT code", "known_error": "In our tests on 61 crystals, our DFT code and VASP agreed within 0.05 eV on a centre and 1 point on a share nine times in ten, but another choice of orbitals often changes a share by 10 to 60% of itself, and typically moves a centre by 0.1 eV, or by 0.3 for an early metal's d and 0.7 for a metal's p."}, "notes": ["Our DFT code projects the states on free atoms' orbitals, made orthogonal by Löwdin's method, and our own script averages over energy, so counts and shares are approximate.", "A shell's centre is the mean energy of the middle 80% of its filled states, over all its element's atoms, and its marks are the means around their 10% and 90% points. Its count includes its share of the bonds, so a formally empty shell has one too.", "Energies are from the Fermi level, and states are counted down to −12 eV, or −17 for Ba 5p, Sn 5s, Sn 5p, Ge 4s and Ge 4p. A shell may have gaps between its marks, so its centre is a mean and needn't be a level. Weight in a distant band can pull a mark far out, and the centre too.", "Densities of states are of both spins, and are converged to about 5%, except beside narrow peaks and in dips. Those at the Fermi level are averaged over about 0.1 eV, so beside a steep edge they take in its tail.", "The rest of the states lies in shells that aren't named, such as most elements' outer s, or in no orbital, as between the atoms. Most metals' empty p shells aren't projected on, so their neighbours' counts and shares take in part of that weight.", "The empty d shell of Ba is projected on for the shares, and not for the counts.", "The d shell of Ba is wide enough to take in part of the neighbours' states, so its weight at the Fermi level can be too high.", "These states are calculated without spin–orbit coupling, which would split Au 5d, Ba 5p and Sn 5p."], "structure": {"cell": {"a": 4.661, "c": 10.853}, "sites": [["Ba", "2g", 0, 0.5, 0.2602], ["Au", "1a", 0, 0, 0], ["Au", "2g", 0, 0.5, 0.618], ["Sn", "1b", 0.5, 0.5, 0], ["Ge", "1c", 0.5, 0.5, 0.5], ["Ge", "1d", 0, 0, 0.5], ["Ge", "2g", 0, 0.5, 0.8588]], "relaxed_in": "r²SCAN", "starting_structure": "a calculated one from the Alexandria database"}, "values": {"filled_shells": {"Ba 5p": {"electrons_per_atom": 6.0, "centre_eV": -13.62, "lower_mark_eV": -13.8, "upper_mark_eV": -12.6}, "Au 5d": {"electrons_per_atom": 9.6, "centre_eV": -4.91, "lower_mark_eV": -6.1, "upper_mark_eV": -3.4}, "Sn 5s": {"electrons_per_atom": 1.5, "centre_eV": -7.4, "lower_mark_eV": -10.7, "upper_mark_eV": -2.1}, "Sn 5p": {"electrons_per_atom": 2.6, "centre_eV": -3.98, "lower_mark_eV": -9.6, "upper_mark_eV": -0.9}, "Ge 4s": {"electrons_per_atom": 1.7, "centre_eV": -8.31, "lower_mark_eV": -10.5, "upper_mark_eV": -2.6}, "Ge 4p": {"electrons_per_atom": 3.1, "centre_eV": -3.02, "lower_mark_eV": -7.1, "upper_mark_eV": -0.5}}, "states_at_the_fermi_level_per_eV_per_atom": 0.34, "mean_states_per_eV_per_atom_in_ranges_from_the_fermi_level": {"−1.5 to 0 eV": 0.46, "−0.3 to 0 eV": 0.43, "0 to 0.3 eV": 0.25, "0 to 1.5 eV": 0.28}, "shares_at_the_fermi_level_percent": {"Ge 4p": 50, "Ba 5d": 17, "Au 5d": 10, "Sn 5p": 7, "Ge 4s": 5, "Sn 5s": 2, "the rest": 10}, "states_at_the_fermi_level_per_eV_per_atom_of_its_element": {"Ba 5d": 0.28, "Au 5d": 0.11, "Sn 5s": 0.069, "Sn 5p": 0.22, "Ge 4s": 0.042, "Ge 4p": 0.42}}, "ground_state": {"method": "r²SCAN", "program": "our DFT code", "energy_above_hull_meV_per_atom": 44, "magnetic_order": "none"}, "notes_on_the_results": {"notes": ["Within 1.5 eV of the Fermi level the density of states, per eV and atom and averaged over about 0.1 eV, is highest (0.57) at −1.05 eV. Within 1.5 eV of the Fermi level it is lowest (0.15) at +0.30 eV."]}, "run_times": {"this_property": ["Our DFT code, r²SCAN single point with density of states, 2 runs (10 atoms, 256 k-points, 1,176-point k-mesh for the density of states): 37 to 41 s each on 16 vCPUs (AMD EPYC).", "Of these, the runs added for the analysis of the shells (methods run: r²SCAN) used 9.9 vCPU-minutes.", "Of these, the runs added for the analysis of the Fermi level (methods run: r²SCAN) used 11 vCPU-minutes.", "A calculation may also rest on runs that weren't added for it."]}}